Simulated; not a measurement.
{"formula": "TmScGe2O7", "space_group": "C2", "property": "effective masses", "method": {"name": "r²SCAN without spin–orbit coupling or phonons, as the bare bands' conductivity masses, averaged over each edge's carriers at 300 K", "program": "Our DFT code and BoltzTraP2 26.3.1", "known_error": "We have no test with 4f electrons in the core, and in our tests against HSE06 with spin–orbit coupling, r²SCAN's mean masses were 8% off for the electrons of 12 semiconductors and 13% off for the holes of nine, which were mostly too light."}, "notes": ["A carrier's mass is the harmonic mean over directions.", "The distance to the next band is the least at one k-point, among the states within 0.1 eV of the edge.", "Real 4f levels, which are left out, can lie within the gap, and then take the place of a band edge.", "The remaining notes are on the crystal's structure and ground state.", "Tm is calculated as trivalent, with its 4f electrons held in the core, so their moment and levels are left out. Its PAW file is pslibrary's, regenerated with an added f projector that was set by agreement with VASP.", "Tm's empty 4f level may really lie below the conduction band, and narrow the gap.", "The gap in r²SCAN is usually too narrow, unless a real 4f level lies inside it."], "values": {"electron_mass_mₑ": 0.48, "electron_masses_by_direction_mₑ": {"at 19° from c": 0.41, "at 19° from the normal to the bc plane": 0.51, "along b": 0.52}, "electron_density_of_states_mass_mₑ": 0.47, "effective_density_of_conduction_states_at_300_K_per_cm3": 8.1e+18, "conduction_bottom_at": "Γ", "distance_to_the_next_conduction_band_eV": 0.78, "hole_mass_mₑ": 3.0, "hole_masses_by_direction_mₑ": {"at 6° from [10−1]": 1.4, "at 12° from [101]": 6.6, "along b": 7.5}, "hole_density_of_states_mass_mₑ": 5.1, "effective_density_of_valence_states_at_300_K_per_cm3": 2.9e+20, "valence_top_at": "Γ", "distance_to_the_next_valence_band_eV": 0.06}, "structure": {"cell": {"a": 6.745, "b": 8.794, "c": 4.895, "beta": 101.86}, "sites": [["Tm", "2a", 0, 0, 0], ["Sc", "2a", 0, 0.6124, 0], ["Ge", "4c", 0.23, 0.2964, 0.4107], ["O", "2b", 0, 0.2446, 0.5], ["O", "4c", 0.0985, 0.8038, 0.2698], ["O", "4c", 0.2199, 0.4629, 0.2137], ["O", "4c", 0.2429, 0.6377, 0.795]], "relaxed_in": "r²SCAN", "starting_structure": "a calculated one from the Alexandria database"}, "ground_state": {"method": "r²SCAN", "program": "our DFT code", "energy_above_hull_meV_per_atom": 15, "magnetic_order_without_4f_moments": "none"}, "run_times": {"this_property": ["Our DFT code, r²SCAN single point with band energies (11 atoms, 75 k-points, bands at 109 k-points): 27 s on 4 vCPUs (Intel Xeon).", "Our DFT code, r²SCAN single point with band energies, 4 runs (11 atoms, 75 k-points): from 9 s (bands at 286 k-points) to 22 s (bands at 320 k-points) on 16 vCPUs, summing to 67 s.", "BoltzTraP2, band interpolation and Boltzmann transport (11 atoms, 4 bands, 581 irreducible k-points): 14 s on 4 vCPUs (AMD EPYC).", "Together these used 21 vCPU-minutes."]}}